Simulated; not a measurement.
{"formula": "GeTe2", "space_group": "Ibam", "property": "relaxed structure and formation energy", "method": {"name": "r²SCAN+rVV10", "program": "dft", "known_error": "On crystals of molecules or chains in our tests, it missed measured formation enthalpies by 0.07 eV per atom and volumes by 3% on average. Its competing phases and elements may have used one too. Put on one zero, their energies agreed within 0.13 meV per atom in nine of ten, but about one magnetic run in fifty ended in another state."}, "notes": ["The values with spin–orbit coupling rest on a further run, with no atom moved. All the others leave it out.", "The hull is built from a list of measured and predicted phases of these elements, in the same method. Most of those were relaxed by a learned potential and then loosely by DFT, which in a few left the potential's cell as it was.", "The states at the Fermi level are averaged over about 0.1 eV.", "The formation energy is relative to diamond Ge and trigonal Te."], "values": {"formation_energy_eV_per_atom": 0.015, "energy_above_hull_meV_per_atom": 61, "cohesive_energy_eV_per_atom": 3.01, "band_gap_eV": 0.0, "states_at_fermi_level_per_eV_per_atom": 0.13, "unenhanced_sommerfeld_coefficient_mJ_per_K2_per_mol_of_atoms": 0.3, "density_g_per_cm3": 5.25, "volume_Å3_per_atom": 34.56, "magnetic_order": "none", "formation_energy_with_spin_orbit_eV_per_atom": 0.015, "band_gap_with_spin_orbit_eV": 0.0, "states_at_fermi_level_with_spin_orbit_per_eV_per_atom": 0.1, "dimensions_of_bonding": 1, "is_polar": false, "nearest_neighbours_Å": {"Ge–Te": 2.61}, "neighbours": {"Ge": "4 Te at 2.61 Å [GeTe₄ tetrahedron, angles 102 to 120°]", "Te": "2 Ge at 2.61 Å (78° apart)"}, "shortest_distances_of_other_pairs_Å": {"Ge–Ge": 3.29}, "lowest_mixture_of_other_formulas": [{"formula": "GeTe", "space_group": "R-3m", "share_of_atoms": 0.667, "formation_energy_eV_per_atom": -0.069, "structure_is_from": "Alexandria"}, {"formula": "Te", "share_of_atoms": 0.333}], "energy_above_that_mixture_meV_per_atom": 61}, "measured": ["Measured on GeTe2 (phase not stated): optical gap 0.82 eV (film, annealed at 100 °C, partly crystallised, Tauc plot).", "Measured on GeTe2 (phase not stated): optical gap 0.84 eV (film, annealed at 80 °C, partly crystallised, Tauc plot).", "Measured on GeTe2 (amorphous): optical gap 0.85 eV (film, as-deposited, 100 nm thick, Tauc plot)."], "structure": {"cell": {"a": 6.77, "b": 9.313, "c": 6.578}, "sites": [["Ge", "4a", 0, 0, 0.25], ["Te", "8j", 0.2285, 0.1397, 0]], "relaxed_in": "r²SCAN+rVV10", "before_relaxation": {"source": "a calculated one from the Open Quantum Materials Database", "space_group": "Ibam", "cell": {"a": 6.313, "b": 10.047, "c": 6.576}, "sites": [["Ge", "4a", 0, 0, 0.25], ["Te", "8j", 0.2446, 0.1397, 0]]}}, "notes_on_the_results": {"notes": ["DFT reaches this structure both by itself and after a learned potential has taken the relaxation's first steps. No distortion of lower symmetry was looked for, except any that an order of spins or orbitals brings, so the crystal may be unstable against one.", "The strongest bonds, judged by their lengths, form chains, and the shortest contact between those is Te–Te at 3.89 Å.", "Another structure of this formula, one built by analogy with a form of GeSe₂, in space group I-42d, whose strongest bonds, judged by their lengths, form a three-dimensional network, lies 36 meV per atom below the crystal. That structure has a formation energy of −0.021 eV per atom and 34.0 Å³ per atom, and is listed with 6 atoms in its primitive cell. On its own mesh of k-points, that structure's gap is 0.4 eV in r²SCAN+rVV10 (a full calculation, which looks between those k-points, may find it up to 1 eV narrower, or closed).", "No moments survive from a start with parallel spins.", "It has no gap, as the valence and conduction bands overlap, by at least 0.35 eV.", "With spin–orbit coupling it has no gap, as the valence and conduction bands overlap by at least 0.52 eV. Without it there is none, as they overlap by at least 0.35 eV. The two overlaps come from different k-points, so a change in them needn't all be the coupling's."]}, "run_times": {"relaxation_and_ground_state": ["The learned potential PET-MAD, first guess at the structure, which DFT may not use (6 atoms): 15 s on 4 vCPUs (AMD EPYC).", "r²SCAN+rVV10 single point, 4 runs (6 atoms): from 9 s (180 k-points, light settings) to 12 s (180 k-points, spin-polarised, light settings) on 4 vCPUs (AMD EPYC), summing to 41 s.", "r²SCAN+rVV10 relaxation, 2 runs (6 atoms): 12 s (192 k-points, 7 steps) and 15 s (432 k-points, 6 steps) on 16 vCPUs (AMD EPYC).", "r²SCAN+rVV10 relaxation, 2 runs (6 atoms): 13 s (72 k-points, 6 steps) and 17 s (4×4×4 k-mesh, 5 steps) on 4 vCPUs (AMD EPYC).", "r²SCAN+rVV10 single point with band energies, 2 runs (6 atoms, 6×6×6 k-mesh): 13 s (bands at 176 k-points) and 24 s (bands at 597 k-points) on 16 vCPUs (AMD EPYC).", "r²SCAN+rVV10 single point with band energies, 2 runs (6 atoms, 6×6×6 k-mesh): 12 s (bands at 20 k-points) and 13 s (bands at 17 k-points) on 4 vCPUs (AMD EPYC).", "r²SCAN+rVV10 single point with density of states (6 atoms, 5×5×5 k-mesh, 10×10×10 k-mesh for the density of states): 6 s on 16 vCPUs (AMD EPYC).", "r²SCAN+rVV10+SOC single point with density of states (6 atoms, 5×5×5 k-mesh, 10×10×10 k-mesh for the density of states): 16 s on 16 vCPUs (AMD EPYC).", "r²SCAN+rVV10+SOC single point with band energies (6 atoms, 5×5×5 k-mesh, bands at 12 k-points): 11 s on 16 vCPUs (AMD EPYC).", "Together these used 33 vCPU-minutes."]}}